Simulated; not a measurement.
{"formula": "C13H10BrNO2", "space_group": "P-1", "property": "orbital make-up of the electronic states", "method": {"name": "r²SCAN+rVV10, with Löwdin's projections of the states", "program": "our DFT code", "known_error": "In our tests on 61 crystals, our DFT code and VASP agreed within 0.05 eV on a centre and 1 point on a share nine times in ten, but another choice of orbitals often changes a share by 10 to 60% of itself, and typically moves a centre by 0.1 eV, or by 0.3 for an early metal's d and 0.7 for a metal's p."}, "notes": ["Our DFT code projects the states on free atoms' orbitals, made orthogonal by Löwdin's method, and our own script averages over energy, so counts and shares are approximate.", "A shell's centre is the mean energy of the middle 80% of its filled states, over all its element's atoms, and its marks are the means around their 10% and 90% points. Its count includes its share of the bonds, so a formally empty shell has one too.", "Energies are from the valence-band top, and states are counted down to −12 eV. A shell may have gaps between its marks, so its centre is a mean and needn't be a level. Weight in a distant band can pull a mark far out, and the centre too.", "The shares of the highest filled and the lowest empty state are means over any states that are degenerate with them. Those within 0.3 eV can differ, since a flatter band nearby can outweigh that state.", "The rest of the states lies in shells that aren't named, such as most elements' outer s, or in no orbital, as between the atoms.", "These states are calculated without spin–orbit coupling, which would split Br 4p.", "The remaining notes are on the crystal's structure and ground state.", "In a crystal of molecules, the gap in r²SCAN+rVV10 was typically 35 to 45% narrower than by G₀W₀ in our tests."], "caution": "Some of these results are doubtful; see the notes after them.", "values": {"filled_shells": {"C 2p": {"electrons_per_atom": 2.7, "centre_eV": -5.53, "lower_mark_eV": -9.9, "upper_mark_eV": -1.7}, "H 1s": {"electrons_per_atom": 0.6, "centre_eV": -6.77, "lower_mark_eV": -10.6, "upper_mark_eV": -4.1}, "O 2p": {"electrons_per_atom": 4.5, "centre_eV": -5.23, "lower_mark_eV": -9.2, "upper_mark_eV": -2.5}, "N 2p": {"electrons_per_atom": 3.7, "centre_eV": -6.27, "lower_mark_eV": -11.0, "upper_mark_eV": -0.7}, "Br 4p": {"electrons_per_atom": 5.0, "centre_eV": -3.13, "lower_mark_eV": -6.2, "upper_mark_eV": -1.5}}, "shares_within_0.3_eV_of_the_valence_band_top_percent": {"C 2p": 69, "N 2p": 27, "O 2p": 2, "Br 4p": 1, "the rest": 1}, "shares_within_0.3_eV_of_the_conduction_band_bottom_percent": {"C 2p": 76, "O 2p": 16, "N 2p": 2, "the rest": 4}, "shares_of_the_highest_filled_state_percent": {"C 2p": 70, "N 2p": 27, "O 2p": 2, "the rest": 1}, "shares_of_the_lowest_empty_state_percent": {"C 2p": 76, "O 2p": 14, "N 2p": 3, "Br 4p": 1, "H 1s": 1, "the rest": 6}}, "structure": {"cell": {"a": 3.767, "b": 11.147, "c": 13.233, "alpha": 90.78, "beta": 90.58, "gamma": 98.86}, "sites": [["C", "2i", 0.0168, 0.0137, 0.2119], ["C", "2i", 0.0422, 0.4724, 0.7901], ["C", "2i", 0.0587, 0.9212, 0.28], ["C", "2i", 0.0788, 0.2017, 0.7465], ["C", "2i", 0.1126, 0.4183, 0.698], ["C", "2i", 0.1064, 0.5977, 0.7992], ["C", "2i", 0.1586, 0.0111, 0.8795], ["C", "2i", 0.2377, 0.4921, 0.6172], ["C", "2i", 0.2392, 0.6724, 0.721], ["C", "2i", 0.246, 0.9544, 0.3755], ["C", "2i", 0.2603, 0.2245, 0.8399], ["C", "2i", 0.299, 0.1312, 0.9044], ["C", "2i", 0.3006, 0.6174, 0.6291], ["H", "2i", 0.0493, 0.7366, 0.3888], ["H", "2i", 0.0676, 0.5817, 0.1472], ["H", "2i", 0.127, 0.1061, 0.2329], ["H", "2i", 0.1874, 0.9384, 0.9307], ["H", "2i", 0.2844, 0.4497, 0.5454], ["H", "2i", 0.2924, 0.77, 0.7303], ["H", "2i", 0.3782, 0.3164, 0.8603], ["H", "2i", 0.4436, 0.1527, 0.9752], ["H", "2i", 0.504, 0.0849, 0.4549], ["H", "2i", 0.4026, 0.6741, 0.5666], ["O", "2i", 0.2826, 0.8798, 0.443], ["O", "2i", 0.3763, 0.0704, 0.3873], ["N", "2i", 0.043, 0.293, 0.6809], ["Br", "2i", 0.0085, 0.3309, 0.0763]], "relaxed_in": "r²SCAN+rVV10", "starting_structure": "a measured one from the Crystallography Open Database"}, "ground_state": {"method": "r²SCAN+rVV10", "program": "our DFT code", "energy_above_hull_meV_per_atom": 234, "magnetic_order": "none"}, "notes_on_the_results": {"notes": ["What a shell has below the lowest energy that is counted, as in the 2s bands of N, O and F, is left out, so its count can be short. That limit may run through a band here, so the marks and centres of H 1s and N 2p may depend on it."]}, "run_times": {"this_property": ["Our DFT code, r²SCAN+rVV10 single point with density of states (54 atoms, 63 k-points, 375-point k-mesh for the density of states): 2.7 min on 16 vCPUs (Intel Xeon)."]}}